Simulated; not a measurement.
{"formula": "Bi5Sb3", "space_group": "Cm", "property": "Mössbauer parameters", "of": {"nucleus": "121Sb"}, "method": {"name": "r²SCAN+rVV10", "program": "dft", "known_error": "In our tests its isomer shifts missed 16 measured ones by 0.5 mm/s on average, and its quadrupole couplings missed 83 measured ones of various elements, three of them Sb's, by 10% in the median."}, "notes": ["The parameters are for atoms at rest. Velocities are for the γ ray of 37.13 keV. The coupling is eQVzz, for the ground level's tabulated quadrupole moment Q of −543 mb (Stone, IAEA, INDC(NDS)-0833, 2021). A site's number counts its element's sites in the structure's order.", "The isomer shift is against InSb, from the density at the nucleus by a straight line that is fitted to the measured shifts of 16 sites. In our tests that line put InSb itself at +0.47 mm/s, and not at zero. How well it ranks similar crystals hasn't been tested.", "Spin–orbit coupling is left out, which can move the gradients at and beside Bi and Sb. In our tests it moved some heavy elements' by next to nothing, and Bi's in Bi₂Se₃ by over half."], "caution": "The crystal's structure or ground state is in some doubt; see the notes after the results.", "structure": {"cell": {"a": 9.416, "b": 8.91, "c": 7.711, "beta": 123.11}, "sites": [["Bi", "2a", 0, 0, 0], ["Bi", "2a", 0.2055, 0, 0.4756], ["Bi", "2a", 0.5049, 0, 0.0134], ["Bi", "4b", 0.0025, 0.2528, 0.5104], ["Sb", "2a", 0.7014, 0, 0.4772], ["Sb", "4b", 0.2001, 0.2506, 0.9743]], "relaxed_in": "r²SCAN+rVV10", "starting_structure": "a guess, made by putting other elements into another crystal's structure, and relaxing or resizing it with learned potentials"}, "values": {"sites": {"Sb1": {"isomer_shift_mm_per_s": -2.11, "quadrupole_coupling_mm_per_s": 2.52, "Vzz_1e21_V_per_m2": -5.75, "asymmetry": 0.37, "Vzz_axis": "at 55° to its shortest bond (to Bi)"}, "Sb2": {"isomer_shift_mm_per_s": -2.06, "quadrupole_coupling_mm_per_s": 2.65, "Vzz_1e21_V_per_m2": -6.05, "asymmetry": 0.09, "Vzz_axis": "at 57° to its shortest bond (to Bi)"}}, "mean_isomer_shift_mm_per_s": -2.07}, "ground_state": {"method": "r²SCAN+rVV10", "program": "dft", "energy_above_hull_meV_per_atom": 7, "magnetic_order": "none"}, "notes_on_the_results": {"notes": ["By Löwdin's projections, Sb1's valence shell holds 1.78 s and 3.31 p electrons, of which the p orbital along the axis of Vzz holds 1.16 electrons, and the two across it 1.07 each on average; Sb2's valence shell holds 1.78 s and 3.32 p electrons, of which the p orbital along the axis of Vzz holds 1.17 electrons, and the two across it 1.08 each on average. These counts move charge from anions to cations, so they compare only between sites with like neighbours, and to about 0.03 electron. In our tests an imbalance of under 0.2 electron followed the gradient poorly. In a few test crystals an s electron was worth about −19 mm/s of shift, and a p electron +1.", "The remaining notes are on the crystal's structure and ground state.", "The ground state's bands, in r²SCAN+rVV10, touch or overlap only slightly, and that functional can close a real gap."]}, "run_times": {"this_property": ["r²SCAN+rVV10 single point with electric field gradients, 2 runs (8 atoms): 27 s (704 k-points) and 57 s (1,485 k-points) on 16 vCPUs (AMD EPYC).", "r²SCAN+rVV10 single point (8 atoms, 360 k-points): 30 s on 16 vCPUs (AMD EPYC).", "Together these used 30 vCPU-minutes."]}}